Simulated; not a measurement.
{"material": "amorphous P₂Zr₂O₉ on GaN", "family": "amorphous insulators on GaN and silicon carbide", "design": {"channel": "GaN", "host": "Zr", "guest": "P", "share": 0.5, "nitrogen": 0}, "what": "one periodic stack of amorphous P₂Zr₂O₉ and GaN(0001), with two interfaces", "formula": "Ga120Zr16H18N120O81P16", "method": "Quenched from the melt with the learned potential PET-MAD, and partly relaxed in r²SCAN with the channel's inner planes held. The barriers use this stack's line-up, HSE06 edges for the channel, and dielectric-dependent PBE0 edges for the vibrating glass. The channel is two mirrored halves, whose backs are capped with hydrogen and face each other across a gap.", "check_against_measurements": {"summary": "Barriers for holes were compared with 18 photoemission values from three groups, mostly of simple oxides on GaN. A change of insulator within one group's values was 0.63 eV off, against 1.03 eV for predicting no change, but among the metal oxides alone it was hardly better than predicting no change. Barriers for electrons failed the same check (1.6 eV off, no better than no change), and oxynitrides, the interface's own dipole and the other properties are unchecked.", "properties": {"barrier for holes": {"bar": "missed, with an error in a change of 0.63 eV, where 0.5 was allowed and predicting no change gives 1.03", "least_change_taken_as_resolved": "0.65 eV"}}, "failed": {"barrier for electrons": "an error in a change of 1.63 eV, against a bar of 0.50 and 1.60 for predicting no change"}}, "known_limit": "Against 12 measured cases on GaN and SiC, ten of this method's conduction edges were within about 0.8 eV, as often high as low. MgO's was about 3 eV too low, and that of an oxide of Al and Ti 1.5 eV too high. So a change in the barrier for electrons between insulators was no better than predicting none.", "caveats": ["By our own rule, a cell is partly crystallised if its cations' strongest Bragg peak is over half a perfect crystal's. Glassy ones have 0.15 to 0.4 of it, and some lie between.", "The hybrid's gaps of these glasses can miss those of real films by about 2 eV either way. Silica's is 9.9 eV against a measured 8.9 (Afanas'ev and Stesmans, 2000), and MgO's barriers on GaN are 2.3 eV for holes and 0.1 for electrons, against a measured 1.2 and 2.8 (Supardan and colleagues, 2019)."], "against_photoemission": "This very pair wasn't compared. In the check's ZrO₂ on GaN, the insulator's conduction edge over the channel's valence edge is 0.32 eV below one group's measured value, and the barrier for holes is 0.75 eV above one group's measured value. This design may miss by another amount.", "quench_ps": 13.8, "partly_crystallised": false, "strongest_bragg_peak_of_the_cations": 0.244, "barriers_ev": {"electrons": 2.447, "holes": 2.012}, "r2scan_gap_at_one_k_point_ev": 2.404, "largest_force_left_ev_angstrom": 0.022, "structure_from_learned_potential": {"lattice_angstrom": [[9.567, 5.524, 0.0], [-9.567, 5.524, 0.0], [0.0, 0.0, 45.096]], "sites_fractional": [["Ga", 0.0054, 0.507, 0.6221], ["Ga", 0.1724, 0.838, 0.6236], ["Ga", 0.997, 0.998, 0.6242], ["Ga", 0.1655, 0.334, 0.6206], ["Ga", 0.3387, 0.6703, 0.6205], ["Ga", 0.3318, 0.1767, 0.6239], ["Ga", 0.5046, 0.507, 0.6201], ["Ga", 0.6709, 0.8389, 0.6205], ["Ga", 0.499, 0.0014, 0.6215], ["Ga", 0.662, 0.3327, 0.622], ["Ga", 0.8386, 0.6673, 0.6231], ["Ga", 0.8362, 0.172, 0.6197], ["N", 0.1726, 0.6715, 0.6077], ["N", 0.3354, 0.0101, 0.6091], ["N", 0.1615, 0.1641, 0.6081], ["N", 0.334, 0.5013, 0.6073], ["N", 0.5031, 0.8369, 0.6066], ["N", 0.4983, 0.3378, 0.6075], ["N", 0.6761, 0.673, 0.6076], ["N", 0.836, 0.0031, 0.6074], ["N", 0.665, 0.1688, 0.6074], ["N", 0.8329, 0.4981, 0.6086], ["N", 0.0037, 0.834, 0.6091], ["N", 0.0029, 0.3409, 0.6075], ["Ga", 0.1676, 0.6676, 0.5646], ["Ga", 0.3333, 0.0017, 0.5654], ["Ga", 0.1658, 0.1654, 0.565], ["Ga", 0.3333, 0.5001, 0.5642], ["Ga", 0.5005, 0.834, 0.564], ["Ga", 0.4992, 0.3331, 0.5645], ["Ga", 0.6688, 0.6678, 0.5644], ["Ga", 0.8343, 0.0, 0.5644], ["Ga", 0.6659, 0.1668, 0.5644], ["Ga", 0.833, 0.4995, 0.565], ["Ga", 0.0007, 0.8336, 0.5655], ["Ga", 0.0007, 0.3349, 0.5643], ["N", 0.0, 0.5, 0.5504], ["N", 0.1667, 0.8333, 0.5504], ["N", 0.0, 0.0, 0.5504], ["N", 0.1667, 0.3333, 0.5504], ["N", 0.3333, 0.6667, 0.5504], ["N", 0.3333, 0.1667, 0.5504], ["N", 0.5, 0.5, 0.5504], ["N", 0.6667, 0.8333, 0.5504], ["N", 0.5, 0.0, 0.5504], ["N", 0.6667, 0.3333, 0.5504], ["N", 0.8333, 0.6667, 0.5504], ["N", 0.8333, 0.1667, 0.5504], ["Ga", 0.0, 0.5, 0.507], ["Ga", 0.1667, 0.8333, 0.507], ["Ga", 0.0, 0.0, 0.507], ["Ga", 0.1667, 0.3333, 0.507], ["Ga", 0.3333, 0.6667, 0.507], ["Ga", 0.3333, 0.1667, 0.507], ["Ga", 0.5, 0.5, 0.507], ["Ga", 0.6667, 0.8333, 0.507], ["Ga", 0.5, 0.0, 0.507], ["Ga", 0.6667, 0.3333, 0.507], ["Ga", 0.8333, 0.6667, 0.507], ["Ga", 0.8333, 0.1667, 0.507], ["N", 0.1667, 0.6667, 0.4928], ["N", 0.3333, 1.0, 0.4928], ["N", 0.1667, 0.1667, 0.4928], ["N", 0.3333, 0.5, 0.4928], ["N", 0.5, 0.8333, 0.4928], ["N", 0.5, 0.3333, 0.4928], ["N", 0.6667, 0.6667, 0.4928], ["N", 0.8333, 1.0, 0.4928], ["N", 0.6667, 0.1667, 0.4928], ["N", 0.8333, 0.5, 0.4928], ["N", 0.0, 0.8333, 0.4928], ["N", 1.0, 0.3333, 0.4928], ["Ga", 0.1667, 0.6667, 0.4494], ["Ga", 0.3333, 1.0, 0.4494], ["Ga", 0.1667, 0.1667, 0.4494], ["Ga", 0.3333, 0.5, 0.4494], ["Ga", 0.5, 0.8333, 0.4494], ["Ga", 0.5, 0.3333, 0.4494], ["Ga", 0.6667, 0.6667, 0.4494], ["Ga", 0.8333, 1.0, 0.4494], ["Ga", 0.6667, 0.1667, 0.4494], ["Ga", 0.8333, 0.5, 0.4494], ["Ga", 0.0, 0.8333, 0.4494], ["Ga", 1.0, 0.3333, 0.4494], ["N", 0.0, 0.5, 0.4352], ["N", 0.1667, 0.8333, 0.4352], ["N", 0.0, 0.0, 0.4352], ["N", 0.1667, 0.3333, 0.4352], ["N", 0.3333, 0.6667, 0.4352], ["N", 0.3333, 0.1667, 0.4352], ["N", 0.5, 0.5, 0.4352], ["N", 0.6667, 0.8333, 0.4352], ["N", 0.5, 0.0, 0.4352], ["N", 0.6667, 0.3333, 0.4352], ["N", 0.8333, 0.6667, 0.4352], ["N", 0.8333, 0.1667, 0.4352], ["Ga", 0.0, 0.5, 0.3918], ["Ga", 0.1667, 0.8333, 0.3918], ["Ga", 0.0, 0.0, 0.3918], ["Ga", 0.1667, 0.3333, 0.3918], ["Ga", 0.3333, 0.6667, 0.3918], ["Ga", 0.3333, 0.1667, 0.3918], ["Ga", 0.5, 0.5, 0.3918], ["Ga", 0.6667, 0.8333, 0.3918], ["Ga", 0.5, 0.0, 0.3918], ["Ga", 0.6667, 0.3333, 0.3918], ["Ga", 0.8333, 0.6667, 0.3918], ["Ga", 0.8333, 0.1667, 0.3918], ["N", 0.1667, 0.6667, 0.3776], ["N", 0.3333, 1.0, 0.3776], ["N", 0.1667, 0.1667, 0.3776], ["N", 0.3333, 0.5, 0.3776], ["N", 0.5, 0.8333, 0.3776], ["N", 0.5, 0.3333, 0.3776], ["N", 0.6667, 0.6667, 0.3776], ["N", 0.8333, 1.0, 0.3776], ["N", 0.6667, 0.1667, 0.3776], ["N", 0.8333, 0.5, 0.3776], ["N", 0.0, 0.8333, 0.3776], ["N", 1.0, 0.3333, 0.3776], ["H", 0.3333, 1.0, 0.355], ["H", 0.1667, 0.1667, 0.355], ["H", 0.3333, 0.5, 0.355], ["H", 0.5, 0.8333, 0.355], ["H", 0.6667, 0.6667, 0.355], ["H", 0.6667, 0.1667, 0.355], ["H", 0.8333, 0.5, 0.355], ["H", 0.0, 0.8333, 0.355], ["H", 1.0, 0.3333, 0.355], ["Ga", 0.9982, 0.5016, 0.0026], ["Ga", 0.1635, 0.833, 0.0011], ["Ga", 0.9917, 0.0005, 0.9963], ["Ga", 0.1671, 0.3352, 0.0009], ["Ga", 0.3274, 0.6648, 0.998], ["Ga", 0.3295, 0.1675, 0.0], ["Ga", 0.5039, 0.5041, 0.0002], ["Ga", 0.6641, 0.833, 0.0009], ["Ga", 0.5005, 0.0033, 0.9984], ["Ga", 0.6676, 0.3376, 0.0005], ["Ga", 0.835, 0.6684, 0.004], ["Ga", 0.8338, 0.1736, 0.9989], ["N", 0.1662, 0.6681, 0.0152], ["N", 0.3329, 0.9999, 0.0131], ["N", 0.1605, 0.1636, 0.0132], ["N", 0.3365, 0.5032, 0.0136], ["N", 0.4958, 0.8342, 0.0125], ["N", 0.4978, 0.3355, 0.0143], ["N", 0.6679, 0.6695, 0.0152], ["N", 0.8285, 0.0032, 0.0133], ["N", 0.6644, 0.1677, 0.0137], ["N", 0.8315, 0.4992, 0.0163], ["N", 0.0005, 0.8413, 0.0146], ["N", 0.0004, 0.3363, 0.0152], ["Ga", 0.1672, 0.6669, 0.0578], ["Ga", 0.3338, 0.0, 0.057], ["Ga", 0.1652, 0.1654, 0.0568], ["Ga", 0.334, 0.5008, 0.0571], ["Ga", 0.4989, 0.8336, 0.0567], ["Ga", 0.4998, 0.3338, 0.0574], ["Ga", 0.6664, 0.6668, 0.0582], ["Ga", 0.8335, 0.0009, 0.0568], ["Ga", 0.6666, 0.1665, 0.057], ["Ga", 0.8329, 0.4991, 0.0587], ["Ga", 0.0009, 0.8359, 0.0576], ["Ga", 0.9999, 0.3334, 0.0579], ["N", 0.0, 0.5, 0.0718], ["N", 0.1667, 0.8333, 0.0718], ["N", 0.0, 0.0, 0.0718], ["N", 0.1667, 0.3333, 0.0718], ["N", 0.3333, 0.6667, 0.0718], ["N", 0.3333, 0.1667, 0.0718], ["N", 0.5, 0.5, 0.0718], ["N", 0.6667, 0.8333, 0.0718], ["N", 0.5, 0.0, 0.0718], ["N", 0.6667, 0.3333, 0.0718], ["N", 0.8333, 0.6667, 0.0718], ["N", 0.8333, 0.1667, 0.0718], ["Ga", 0.0, 0.5, 0.1152], ["Ga", 0.1667, 0.8333, 0.1152], ["Ga", 0.0, 0.0, 0.1152], ["Ga", 0.1667, 0.3333, 0.1152], ["Ga", 0.3333, 0.6667, 0.1152], ["Ga", 0.3333, 0.1667, 0.1152], ["Ga", 0.5, 0.5, 0.1152], ["Ga", 0.6667, 0.8333, 0.1152], ["Ga", 0.5, 0.0, 0.1152], ["Ga", 0.6667, 0.3333, 0.1152], ["Ga", 0.8333, 0.6667, 0.1152], ["Ga", 0.8333, 0.1667, 0.1152], ["N", 0.1667, 0.6667, 0.1294], ["N", 0.3333, 1.0, 0.1294], ["N", 0.1667, 0.1667, 0.1294], ["N", 0.3333, 0.5, 0.1294], ["N", 0.5, 0.8333, 0.1294], ["N", 0.5, 0.3333, 0.1294], ["N", 0.6667, 0.6667, 0.1294], ["N", 0.8333, 1.0, 0.1294], ["N", 0.6667, 0.1667, 0.1294], ["N", 0.8333, 0.5, 0.1294], ["N", 0.0, 0.8333, 0.1294], ["N", 1.0, 0.3333, 0.1294], ["Ga", 0.1667, 0.6667, 0.1728], ["Ga", 0.3333, 1.0, 0.1728], ["Ga", 0.1667, 0.1667, 0.1728], ["Ga", 0.3333, 0.5, 0.1728], ["Ga", 0.5, 0.8333, 0.1728], ["Ga", 0.5, 0.3333, 0.1728], ["Ga", 0.6667, 0.6667, 0.1728], ["Ga", 0.8333, 1.0, 0.1728], ["Ga", 0.6667, 0.1667, 0.1728], ["Ga", 0.8333, 0.5, 0.1728], ["Ga", 0.0, 0.8333, 0.1728], ["Ga", 1.0, 0.3333, 0.1728], ["N", 0.0, 0.5, 0.187], ["N", 0.1667, 0.8333, 0.187], ["N", 0.0, 0.0, 0.187], ["N", 0.1667, 0.3333, 0.187], ["N", 0.3333, 0.6667, 0.187], ["N", 0.3333, 0.1667, 0.187], ["N", 0.5, 0.5, 0.187], ["N", 0.6667, 0.8333, 0.187], ["N", 0.5, 0.0, 0.187], ["N", 0.6667, 0.3333, 0.187], ["N", 0.8333, 0.6667, 0.187], ["N", 0.8333, 0.1667, 0.187], ["Ga", 0.0, 0.5, 0.2304], ["Ga", 0.1667, 0.8333, 0.2304], ["Ga", 0.0, 0.0, 0.2304], ["Ga", 0.1667, 0.3333, 0.2304], ["Ga", 0.3333, 0.6667, 0.2304], ["Ga", 0.3333, 0.1667, 0.2304], ["Ga", 0.5, 0.5, 0.2304], ["Ga", 0.6667, 0.8333, 0.2304], ["Ga", 0.5, 0.0, 0.2304], ["Ga", 0.6667, 0.3333, 0.2304], ["Ga", 0.8333, 0.6667, 0.2304], ["Ga", 0.8333, 0.1667, 0.2304], ["N", 0.1667, 0.6667, 0.2446], ["N", 0.3333, 1.0, 0.2446], ["N", 0.1667, 0.1667, 0.2446], ["N", 0.3333, 0.5, 0.2446], ["N", 0.5, 0.8333, 0.2446], ["N", 0.5, 0.3333, 0.2446], ["N", 0.6667, 0.6667, 0.2446], ["N", 0.8333, 1.0, 0.2446], ["N", 0.6667, 0.1667, 0.2446], ["N", 0.8333, 0.5, 0.2446], ["N", 0.0, 0.8333, 0.2446], ["N", 1.0, 0.3333, 0.2446], ["H", 0.3333, 1.0, 0.2672], ["H", 0.1667, 0.1667, 0.2672], ["H", 0.3333, 0.5, 0.2672], ["H", 0.5, 0.8333, 0.2672], ["H", 0.6667, 0.6667, 0.2672], ["H", 0.6667, 0.1667, 0.2672], ["H", 0.8333, 0.5, 0.2672], ["H", 0.0, 0.8333, 0.2672], ["H", 1.0, 0.3333, 0.2672], ["O", 0.1277, 0.7926, 0.9606], ["O", 0.6996, 0.0911, 0.8547], ["O", 0.4998, 0.9778, 0.6621], ["O", 0.137, 0.1697, 0.7035], ["Zr", 0.8286, 0.9349, 0.9208], ["O", 0.3854, 0.6853, 0.6618], ["O", 0.2922, 0.0234, 0.7732], ["O", 0.131, 0.156, 0.7888], ["Zr", 0.0181, 0.3311, 0.9352], ["Zr", 0.3339, 0.838, 0.6919], ["Zr", 0.9533, 0.5462, 0.8814], ["O", 0.5606, 0.5987, 0.823], ["O", 0.7473, 0.1733, 0.7679], ["P", 0.4867, 0.4426, 0.8303], ["P", 0.2393, 0.2816, 0.6821], ["O", 0.9389, 0.6981, 0.8572], ["O", 0.1537, 0.7805, 0.7594], ["O", 0.5479, 0.536, 0.9588], ["O", 0.524, 0.8348, 0.8445], ["O", 0.9658, 0.2618, 0.7975], ["O", 0.5138, 0.677, 0.7066], ["O", 0.1583, 0.3439, 0.9609], ["O", 0.7766, 0.3755, 0.88], ["O", 0.1574, 0.3786, 0.7481], ["P", 0.7718, 0.7871, 0.7538], ["O", 0.6791, 0.0006, 0.9216], ["O", 0.2891, 0.7128, 0.8157], ["O", 0.6398, 0.7987, 0.9597], ["O", 0.992, 0.5263, 0.9608], ["O", 0.541, 0.1161, 0.9047], ["O", 0.303, 0.6497, 0.9581], ["O", 0.9158, 0.4309, 0.7682], ["Zr", 0.6474, 0.2403, 0.8487], ["O", 0.6478, 0.8268, 0.6627], ["O", 0.3987, 0.433, 0.8599], ["O", 0.8224, 0.4174, 0.6883], ["O", 0.2243, 0.4735, 0.8274], ["O", 0.5127, 0.0363, 0.9555], ["O", 0.0748, 0.9373, 0.738], ["P", 0.0058, 0.77, 0.8282], ["O", 0.2992, 0.9607, 0.7203], ["O", 0.974, 0.6419, 0.7122], ["P", 0.2129, 0.5954, 0.84], ["P", 0.6784, 0.9442, 0.8492], ["O", 0.3162, 0.2235, 0.6634], ["O", 0.4641, 0.0898, 0.8311], ["O", 0.0583, 0.5468, 0.8435], ["Zr", 0.2016, 0.3602, 0.7888], ["O", 0.4565, 0.3482, 0.905], ["O", 0.8004, 0.6778, 0.7671], ["O", 0.9771, 0.6678, 0.9173], ["Zr", 0.6572, 0.9737, 0.753], ["O", 0.9485, 0.8655, 0.8191], ["O", 0.3419, 0.1692, 0.9598], ["P", 0.2048, 0.932, 0.7469], ["O", 0.8562, 0.2222, 0.9596], ["O", 0.4927, 0.8983, 0.7833], ["O", 0.7517, 0.9087, 0.8728], ["P", 0.9269, 0.5754, 0.6816], ["O", 0.828, 0.169, 0.6592], ["P", 0.0551, 0.1182, 0.8815], ["Zr", 0.5047, 0.2384, 0.9358], ["O", 0.739, 0.7198, 0.922], ["O", 0.7763, 0.3137, 0.8133], ["O", 0.6186, 0.4258, 0.7128], ["O", 0.1652, 0.8634, 0.831], ["O", 0.2071, 0.84, 0.6627], ["O", 0.6028, 0.3133, 0.661], ["Zr", 0.3197, 0.5429, 0.73], ["O", 0.0806, 0.5022, 0.9074], ["O", 0.4175, 0.858, 0.9134], ["O", 0.2675, 0.4241, 0.9053], ["O", 0.9625, 0.9641, 0.6639], ["O", 0.1574, 0.3267, 0.6612], ["O", 0.583, 0.3886, 0.839], ["Zr", 0.957, 0.042, 0.8077], ["O", 0.382, 0.3568, 0.8068], ["O", 0.5326, 0.9293, 0.7198], ["O", 0.8078, 0.0433, 0.7165], ["O", 0.0048, 0.9733, 0.8933], ["P", 0.853, 0.2956, 0.7869], ["O", 0.4969, 0.6514, 0.9163], ["Zr", 0.346, 0.9341, 0.807], ["O", 0.7358, 0.9467, 0.8167], ["P", 0.6552, 0.3421, 0.6937], ["O", 0.6244, 0.7633, 0.7629], ["O", 0.2511, 0.6612, 0.7152], ["O", 0.222, 0.2007, 0.8835], ["P", 0.5211, 0.6842, 0.6735], ["O", 0.0242, 0.132, 0.8494], ["P", 0.3397, 0.3581, 0.89], ["Zr", 0.3087, 0.6405, 0.9154], ["O", 0.7942, 0.7917, 0.7207], ["O", 0.9406, 0.9881, 0.9568], ["P", 0.6031, 0.6683, 0.9398], ["O", 0.9884, 0.1796, 0.9026], ["O", 0.8633, 0.6606, 0.9642], ["O", 0.8596, 0.9416, 0.7657], ["O", 0.5281, 0.5629, 0.6593], ["P", 0.9908, 0.663, 0.9506], ["Zr", 0.6797, 0.0675, 0.6867], ["Zr", 0.4935, 0.7273, 0.8032], ["O", 0.8564, 0.6428, 0.6641], ["P", 0.54, 0.996, 0.9234], ["O", 0.2873, 0.6513, 0.869], ["Zr", 0.9569, 0.9884, 0.7058], ["Zr", 0.9531, 0.626, 0.7592], ["O", 0.9716, 0.6629, 0.8034], ["O", 0.6605, 0.3464, 0.9604], ["O", 0.3697, 0.5716, 0.775], ["O", 0.6328, 0.2029, 0.7064], ["O", 0.3362, 0.4065, 0.7009], ["O", 0.0339, 0.5614, 0.6624]]}, "structure_after_r2scan": {"lattice_angstrom": [[9.567, 5.524, 0.0], [-9.567, 5.524, 0.0], [0.0, 0.0, 45.096]], "sites_fractional": [["Ga", 0.0058, 0.505, 0.622], ["Ga", 0.173, 0.8361, 0.624], ["Ga", 0.9969, 0.9955, 0.6242], ["Ga", 0.1658, 0.3317, 0.6211], ["Ga", 0.3382, 0.6679, 0.6205], ["Ga", 0.3316, 0.1739, 0.624], ["Ga", 0.5046, 0.5048, 0.62], ["Ga", 0.6706, 0.8364, 0.6207], ["Ga", 0.4994, 0.9992, 0.6221], ["Ga", 0.6611, 0.3302, 0.6221], ["Ga", 0.8393, 0.6652, 0.6234], ["Ga", 0.8358, 0.1698, 0.62], ["N", 0.1727, 0.6699, 0.6077], ["N", 0.3359, 0.008, 0.6094], ["N", 0.1618, 0.1623, 0.6082], ["N", 0.3339, 0.4993, 0.6074], ["N", 0.503, 0.8347, 0.6068], ["N", 0.4978, 0.3357, 0.6076], ["N", 0.6765, 0.6712, 0.6078], ["N", 0.8356, 0.0008, 0.6075], ["N", 0.6648, 0.1668, 0.6076], ["N", 0.8327, 0.496, 0.6088], ["N", 0.004, 0.8318, 0.6092], ["N", 0.0033, 0.3386, 0.6078], ["Ga", 0.1676, 0.6676, 0.5646], ["Ga", 0.3335, 0.0015, 0.5656], ["Ga", 0.1658, 0.1652, 0.565], ["Ga", 0.3331, 0.4998, 0.5642], ["Ga", 0.5005, 0.8339, 0.5641], ["Ga", 0.4991, 0.3328, 0.5646], ["Ga", 0.669, 0.6678, 0.5645], ["Ga", 0.8342, 0.9998, 0.5645], ["Ga", 0.6658, 0.1665, 0.5646], ["Ga", 0.8329, 0.4993, 0.5651], ["Ga", 0.0008, 0.8333, 0.5656], ["Ga", 0.0007, 0.3346, 0.5645], ["N", 0.0, 0.5, 0.5504], ["N", 0.1667, 0.8333, 0.5504], ["N", 0.0, 0.0, 0.5504], ["N", 0.1667, 0.3333, 0.5504], ["N", 0.3333, 0.6667, 0.5504], ["N", 0.3333, 0.1667, 0.5504], ["N", 0.5, 0.5, 0.5504], ["N", 0.6667, 0.8333, 0.5504], ["N", 0.5, 0.0, 0.5504], ["N", 0.6667, 0.3333, 0.5504], ["N", 0.8333, 0.6667, 0.5504], ["N", 0.8333, 0.1667, 0.5504], ["Ga", 0.0, 0.5, 0.507], ["Ga", 0.1667, 0.8333, 0.507], ["Ga", 0.0, 0.0, 0.507], ["Ga", 0.1667, 0.3333, 0.507], ["Ga", 0.3333, 0.6667, 0.507], ["Ga", 0.3333, 0.1667, 0.507], ["Ga", 0.5, 0.5, 0.507], ["Ga", 0.6667, 0.8333, 0.507], ["Ga", 0.5, 0.0, 0.507], ["Ga", 0.6667, 0.3333, 0.507], ["Ga", 0.8333, 0.6667, 0.507], ["Ga", 0.8333, 0.1667, 0.507], ["N", 0.1667, 0.6667, 0.4928], ["N", 0.3333, 1.0, 0.4928], ["N", 0.1667, 0.1667, 0.4928], ["N", 0.3333, 0.5, 0.4928], ["N", 0.5, 0.8333, 0.4928], ["N", 0.5, 0.3333, 0.4928], ["N", 0.6667, 0.6667, 0.4928], ["N", 0.8333, 1.0, 0.4928], ["N", 0.6667, 0.1667, 0.4928], ["N", 0.8333, 0.5, 0.4928], ["N", 0.0, 0.8333, 0.4928], ["N", 1.0, 0.3333, 0.4928], ["Ga", 0.1667, 0.6667, 0.4494], ["Ga", 0.3333, 1.0, 0.4494], ["Ga", 0.1667, 0.1667, 0.4494], ["Ga", 0.3333, 0.5, 0.4494], ["Ga", 0.5, 0.8333, 0.4494], ["Ga", 0.5, 0.3333, 0.4494], ["Ga", 0.6667, 0.6667, 0.4494], ["Ga", 0.8333, 1.0, 0.4494], ["Ga", 0.6667, 0.1667, 0.4494], ["Ga", 0.8333, 0.5, 0.4494], ["Ga", 0.0, 0.8333, 0.4494], ["Ga", 1.0, 0.3333, 0.4494], ["N", 0.0, 0.5, 0.4352], ["N", 0.1667, 0.8333, 0.4352], ["N", 0.0, 0.0, 0.4352], ["N", 0.1667, 0.3333, 0.4352], ["N", 0.3333, 0.6667, 0.4352], ["N", 0.3333, 0.1667, 0.4352], ["N", 0.5, 0.5, 0.4352], ["N", 0.6667, 0.8333, 0.4352], ["N", 0.5, 0.0, 0.4352], ["N", 0.6667, 0.3333, 0.4352], ["N", 0.8333, 0.6667, 0.4352], ["N", 0.8333, 0.1667, 0.4352], ["Ga", 0.0, 0.5, 0.3918], ["Ga", 0.1667, 0.8333, 0.3918], ["Ga", 0.0, 0.0, 0.3918], ["Ga", 0.1667, 0.3333, 0.3918], ["Ga", 0.3333, 0.6667, 0.3918], ["Ga", 0.3333, 0.1667, 0.3918], ["Ga", 0.5, 0.5, 0.3918], ["Ga", 0.6667, 0.8333, 0.3918], ["Ga", 0.5, 0.0, 0.3918], ["Ga", 0.6667, 0.3333, 0.3918], ["Ga", 0.8333, 0.6667, 0.3918], ["Ga", 0.8333, 0.1667, 0.3918], ["N", 0.1667, 0.6667, 0.3776], ["N", 0.3333, 1.0, 0.3776], ["N", 0.1667, 0.1667, 0.3776], ["N", 0.3333, 0.5, 0.3776], ["N", 0.5, 0.8333, 0.3776], ["N", 0.5, 0.3333, 0.3776], ["N", 0.6667, 0.6667, 0.3776], ["N", 0.8333, 1.0, 0.3776], ["N", 0.6667, 0.1667, 0.3776], ["N", 0.8333, 0.5, 0.3776], ["N", 0.0, 0.8333, 0.3776], ["N", 1.0, 0.3333, 0.3776], ["H", 0.3333, 1.0, 0.355], ["H", 0.1667, 0.1667, 0.355], ["H", 0.3333, 0.5, 0.355], ["H", 0.5, 0.8333, 0.355], ["H", 0.6667, 0.6667, 0.355], ["H", 0.6667, 0.1667, 0.355], ["H", 0.8333, 0.5, 0.355], ["H", 0.0, 0.8333, 0.355], ["H", 1.0, 0.3333, 0.355], ["Ga", 0.9985, 0.5001, 0.0025], ["Ga", 0.1639, 0.8313, 0.001], ["Ga", 0.9914, 0.9974, 0.9966], ["Ga", 0.1665, 0.333, 0.0009], ["Ga", 0.3271, 0.662, 0.9984], ["Ga", 0.3299, 0.1652, 0.0001], ["Ga", 0.5029, 0.5004, 0.001], ["Ga", 0.6641, 0.8295, 0.0005], ["Ga", 0.5003, 0.0002, 0.9982], ["Ga", 0.6668, 0.3349, 0.0005], ["Ga", 0.8355, 0.6664, 0.0037], ["Ga", 0.8339, 0.1713, 0.9985], ["N", 0.1665, 0.6666, 0.0153], ["N", 0.3335, 0.9975, 0.0131], ["N", 0.1607, 0.1615, 0.0131], ["N", 0.3358, 0.5005, 0.0139], ["N", 0.4967, 0.8319, 0.0123], ["N", 0.4977, 0.3326, 0.0145], ["N", 0.6683, 0.6672, 0.0152], ["N", 0.8279, 0.0004, 0.0131], ["N", 0.6643, 0.165, 0.0134], ["N", 0.831, 0.4971, 0.0162], ["N", 0.0009, 0.8391, 0.0147], ["N", 0.0, 0.3346, 0.015], ["Ga", 0.1671, 0.6668, 0.0579], ["Ga", 0.3338, 0.9996, 0.057], ["Ga", 0.1652, 0.1651, 0.0568], ["Ga", 0.3336, 0.5003, 0.0573], ["Ga", 0.4991, 0.8334, 0.0567], ["Ga", 0.4998, 0.3333, 0.0576], ["Ga", 0.6667, 0.6668, 0.0582], ["Ga", 0.8333, 0.0006, 0.0567], ["Ga", 0.6666, 0.1662, 0.0569], ["Ga", 0.8328, 0.4989, 0.0586], ["Ga", 0.0009, 0.8356, 0.0576], ["Ga", 0.9997, 0.3332, 0.0578], ["N", 0.0, 0.5, 0.0718], ["N", 0.1667, 0.8333, 0.0718], ["N", 0.0, 0.0, 0.0718], ["N", 0.1667, 0.3333, 0.0718], ["N", 0.3333, 0.6667, 0.0718], ["N", 0.3333, 0.1667, 0.0718], ["N", 0.5, 0.5, 0.0718], ["N", 0.6667, 0.8333, 0.0718], ["N", 0.5, 0.0, 0.0718], ["N", 0.6667, 0.3333, 0.0718], ["N", 0.8333, 0.6667, 0.0718], ["N", 0.8333, 0.1667, 0.0718], ["Ga", 0.0, 0.5, 0.1152], ["Ga", 0.1667, 0.8333, 0.1152], ["Ga", 0.0, 0.0, 0.1152], ["Ga", 0.1667, 0.3333, 0.1152], ["Ga", 0.3333, 0.6667, 0.1152], ["Ga", 0.3333, 0.1667, 0.1152], ["Ga", 0.5, 0.5, 0.1152], ["Ga", 0.6667, 0.8333, 0.1152], ["Ga", 0.5, 0.0, 0.1152], ["Ga", 0.6667, 0.3333, 0.1152], ["Ga", 0.8333, 0.6667, 0.1152], ["Ga", 0.8333, 0.1667, 0.1152], ["N", 0.1667, 0.6667, 0.1294], ["N", 0.3333, 1.0, 0.1294], ["N", 0.1667, 0.1667, 0.1294], ["N", 0.3333, 0.5, 0.1294], ["N", 0.5, 0.8333, 0.1294], ["N", 0.5, 0.3333, 0.1294], ["N", 0.6667, 0.6667, 0.1294], ["N", 0.8333, 1.0, 0.1294], ["N", 0.6667, 0.1667, 0.1294], ["N", 0.8333, 0.5, 0.1294], ["N", 0.0, 0.8333, 0.1294], ["N", 1.0, 0.3333, 0.1294], ["Ga", 0.1667, 0.6667, 0.1728], ["Ga", 0.3333, 1.0, 0.1728], ["Ga", 0.1667, 0.1667, 0.1728], ["Ga", 0.3333, 0.5, 0.1728], ["Ga", 0.5, 0.8333, 0.1728], ["Ga", 0.5, 0.3333, 0.1728], ["Ga", 0.6667, 0.6667, 0.1728], ["Ga", 0.8333, 1.0, 0.1728], ["Ga", 0.6667, 0.1667, 0.1728], ["Ga", 0.8333, 0.5, 0.1728], ["Ga", 0.0, 0.8333, 0.1728], ["Ga", 1.0, 0.3333, 0.1728], ["N", 0.0, 0.5, 0.187], ["N", 0.1667, 0.8333, 0.187], ["N", 0.0, 0.0, 0.187], ["N", 0.1667, 0.3333, 0.187], ["N", 0.3333, 0.6667, 0.187], ["N", 0.3333, 0.1667, 0.187], ["N", 0.5, 0.5, 0.187], ["N", 0.6667, 0.8333, 0.187], ["N", 0.5, 0.0, 0.187], ["N", 0.6667, 0.3333, 0.187], ["N", 0.8333, 0.6667, 0.187], ["N", 0.8333, 0.1667, 0.187], ["Ga", 0.0, 0.5, 0.2304], ["Ga", 0.1667, 0.8333, 0.2304], ["Ga", 0.0, 0.0, 0.2304], ["Ga", 0.1667, 0.3333, 0.2304], ["Ga", 0.3333, 0.6667, 0.2304], ["Ga", 0.3333, 0.1667, 0.2304], ["Ga", 0.5, 0.5, 0.2304], ["Ga", 0.6667, 0.8333, 0.2304], ["Ga", 0.5, 0.0, 0.2304], ["Ga", 0.6667, 0.3333, 0.2304], ["Ga", 0.8333, 0.6667, 0.2304], ["Ga", 0.8333, 0.1667, 0.2304], ["N", 0.1667, 0.6667, 0.2446], ["N", 0.3333, 1.0, 0.2446], ["N", 0.1667, 0.1667, 0.2446], ["N", 0.3333, 0.5, 0.2446], ["N", 0.5, 0.8333, 0.2446], ["N", 0.5, 0.3333, 0.2446], ["N", 0.6667, 0.6667, 0.2446], ["N", 0.8333, 1.0, 0.2446], ["N", 0.6667, 0.1667, 0.2446], ["N", 0.8333, 0.5, 0.2446], ["N", 0.0, 0.8333, 0.2446], ["N", 1.0, 0.3333, 0.2446], ["H", 0.3333, 1.0, 0.2672], ["H", 0.1667, 0.1667, 0.2672], ["H", 0.3333, 0.5, 0.2672], ["H", 0.5, 0.8333, 0.2672], ["H", 0.6667, 0.6667, 0.2672], ["H", 0.6667, 0.1667, 0.2672], ["H", 0.8333, 0.5, 0.2672], ["H", 0.0, 0.8333, 0.2672], ["H", 1.0, 0.3333, 0.2672], ["O", 0.1295, 0.7925, 0.9605], ["O", 0.7019, 0.0678, 0.8548], ["O", 0.4998, 0.9716, 0.6626], ["O", 0.1324, 0.1614, 0.7039], ["Zr", 0.8227, 0.9145, 0.9214], ["O", 0.3833, 0.679, 0.662], ["O", 0.2875, 0.9987, 0.775], ["O", 0.1255, 0.134, 0.788], ["Zr", 0.0172, 0.306, 0.9334], ["Zr", 0.3329, 0.827, 0.6921], ["Zr", 0.9459, 0.5283, 0.8827], ["O", 0.5516, 0.5696, 0.8251], ["O", 0.7351, 0.1456, 0.7697], ["P", 0.4757, 0.4122, 0.8313], ["P", 0.237, 0.2725, 0.6826], ["O", 0.9268, 0.6725, 0.8567], ["O", 0.1418, 0.7594, 0.7601], ["O", 0.5456, 0.5227, 0.9599], ["O", 0.5207, 0.8121, 0.8455], ["O", 0.9572, 0.2333, 0.7977], ["O", 0.5121, 0.6699, 0.7066], ["O", 0.1568, 0.3335, 0.9609], ["O", 0.7724, 0.3532, 0.8815], ["O", 0.1542, 0.3682, 0.7484], ["P", 0.7707, 0.7677, 0.7535], ["O", 0.6749, 0.9843, 0.9214], ["O", 0.2884, 0.685, 0.8169], ["O", 0.6388, 0.7852, 0.9592], ["O", 0.9934, 0.5263, 0.9614], ["O", 0.5378, 0.0985, 0.9034], ["O", 0.3032, 0.64, 0.9586], ["O", 0.9061, 0.4019, 0.7688], ["Zr", 0.6409, 0.2127, 0.8508], ["O", 0.646, 0.8211, 0.6631], ["O", 0.3792, 0.3981, 0.8598], ["O", 0.8201, 0.4082, 0.6864], ["O", 0.2035, 0.4386, 0.8276], ["O", 0.5086, 0.0228, 0.9545], ["O", 0.0756, 0.9281, 0.7388], ["P", 0.999, 0.7413, 0.8277], ["O", 0.2948, 0.9413, 0.7218], ["O", 0.9719, 0.6272, 0.7125], ["P", 0.2093, 0.5681, 0.8409], ["P", 0.676, 0.919, 0.8499], ["O", 0.3108, 0.211, 0.664], ["O", 0.4601, 0.0587, 0.8329], ["O", 0.0593, 0.5333, 0.8463], ["Zr", 0.197, 0.3382, 0.7885], ["O", 0.4537, 0.3332, 0.9055], ["O", 0.7996, 0.6587, 0.7668], ["O", 0.9816, 0.6615, 0.9173], ["Zr", 0.6506, 0.9507, 0.753], ["O", 0.949, 0.8409, 0.8172], ["O", 0.3444, 0.1612, 0.96], ["P", 0.1992, 0.9129, 0.7482], ["O", 0.8573, 0.2114, 0.9589], ["O", 0.4889, 0.8717, 0.7838], ["O", 0.7475, 0.8835, 0.8739], ["P", 0.9266, 0.5671, 0.6814], ["O", 0.8252, 0.1617, 0.6595], ["P", 0.0519, 0.0866, 0.8821], ["Zr", 0.5047, 0.2229, 0.9357], ["O", 0.7319, 0.6989, 0.9218], ["O", 0.7712, 0.2886, 0.8151], ["O", 0.6224, 0.418, 0.7132], ["O", 0.1585, 0.8299, 0.8313], ["O", 0.2069, 0.8328, 0.6631], ["O", 0.5975, 0.305, 0.661], ["Zr", 0.3207, 0.5314, 0.7311], ["O", 0.0759, 0.4842, 0.9086], ["O", 0.4128, 0.8399, 0.913], ["O", 0.2564, 0.3967, 0.906], ["O", 0.9611, 0.9582, 0.664], ["O", 0.1593, 0.3222, 0.6617], ["O", 0.5689, 0.356, 0.8411], ["Zr", 0.9542, 0.0185, 0.8074], ["O", 0.3753, 0.3307, 0.8068], ["O", 0.53, 0.9191, 0.7199], ["O", 0.8048, 0.0269, 0.717], ["O", 0.9997, 0.943, 0.8947], ["P", 0.8439, 0.2684, 0.7882], ["O", 0.4888, 0.629, 0.917], ["Zr", 0.3422, 0.9063, 0.8081], ["O", 0.7309, 0.9134, 0.8177], ["P", 0.6544, 0.3332, 0.6933], ["O", 0.622, 0.7403, 0.7627], ["O", 0.2537, 0.6517, 0.7167], ["O", 0.2178, 0.1712, 0.8864], ["P", 0.5191, 0.6777, 0.6736], ["O", 0.027, 0.1002, 0.8497], ["P", 0.3308, 0.3324, 0.8909], ["Zr", 0.3027, 0.6213, 0.9162], ["O", 0.7943, 0.7753, 0.7204], ["O", 0.9369, 0.9776, 0.9571], ["P", 0.5983, 0.6511, 0.94], ["O", 0.9812, 0.1495, 0.9018], ["O", 0.866, 0.6614, 0.9639], ["O", 0.8556, 0.9209, 0.7658], ["O", 0.5255, 0.5563, 0.6594], ["P", 0.9932, 0.6611, 0.9507], ["Zr", 0.6798, 0.0573, 0.6872], ["Zr", 0.4968, 0.7052, 0.8044], ["O", 0.8604, 0.6401, 0.6645], ["P", 0.5354, 0.979, 0.9226], ["O", 0.291, 0.6167, 0.8694], ["Zr", 0.9566, 0.9762, 0.706], ["Zr", 0.9451, 0.5981, 0.7594], ["O", 0.9621, 0.6296, 0.8037], ["O", 0.6593, 0.3342, 0.9602], ["O", 0.3699, 0.5502, 0.7763], ["O", 0.6336, 0.195, 0.7061], ["O", 0.3362, 0.3955, 0.7018], ["O", 0.0351, 0.5543, 0.6624]]}, "definitions": "The barrier for holes is the channel's valence edge less the insulator's, and that for electrons is the insulator's conduction edge less the channel's. By our own rule, the glass's valence edge passes over one filled level for every 20 anions, which in oxides usually puts it 0.2 to 0.7 eV under the highest, and with nitrogen can put it further. Its conduction edge passes over up to as many empty levels that are spread over fewer than ten atoms.", "run_times": ["r²SCAN and HSE06 on the channel's crystal (4 atoms): 11 s on 16 vCPUs (Intel Xeon).", "melt, quench and vibrations of the glass with PET-MAD, 6 runs (104 atoms): 822 to 900 s each on 4 vCPUs (Intel Xeon).", "r²SCAN relaxation of the glass in the DFT code, 6 runs (104 atoms): 122 to 902 s each on 16 vCPUs (AMD EPYC, Intel Xeon).", "levels of the glass in the DFT code, once with HSE06 and twice with dielectric-dependent PBE0, 6 runs (104 atoms): 188 to 591 s each on 16 vCPUs (AMD EPYC, Intel Xeon).", "melt and quench of the insulator on the channel with PET-MAD, 10 runs (281 atoms): 663 to 1,721 s each on 16 vCPUs (AMD EPYC, Intel Xeon).", "r²SCAN relaxation of the stack in the DFT code, 10 runs (371 atoms): 342 to 824 s each on 16 vCPUs (AMD EPYC, Intel Xeon)."]}